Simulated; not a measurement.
{"formula": "La3BiO4Se3", "space_group": "Amm2", "property": "refractive index and optical absorption", "method": {"name": "r²SCAN by independent particles, moved to HSE06's gap, without excitons, local fields, phonons or spin–orbit coupling", "program": "dft", "known_error": "In our tests on 54 crystals with direct gaps over 1.2 eV, it missed the refractive index measured below the gap by 3% on average, while Abbe numbers were about a quarter too high, and absorption near the edge was often only half the measured."}, "notes": ["The onsets share the error of HSE06's gap. In our tests on 56 compounds of Tl, Pb or Bi, HSE06 without spin–orbit coupling missed the measured gap by 0.5 eV on average, and was usually too wide.", "Coordinates of k are in the reciprocal axes of the conventional cell.", "The remaining notes are on the crystal's structure and ground state.", "Without spin–orbit coupling, the gap in r²SCAN of a compound of Pb, Bi or Po can be far wider than the real one, as it is in PbTe and Bi₂Te₃.", "With spin–orbit coupling a gap in r²SCAN is usually too narrow, so it needn't be nearer the real one than the gap without."], "caution": "Some of these results are doubtful; see the notes after them.", "values": {"refractive_index_at_long_wavelengths": 2.71, "electronic_permittivity": 7.37, "refractive_index_at_589_nm": 3.2, "refractive_index_at_589_nm_by_polarisation": {"along a": 4.23, "along b": 2.58, "along c": 2.49}, "birefringence_at_long_wavelengths": 0.866, "birefringence_at_589_nm": 1.736, "abbe_number": null, "onset_of_direct_absorption_at_1_per_μm_eV": 2.39, "onset_above_band_gap_eV": 0.12, "onset_of_direct_absorption_at_10_per_μm_eV": 2.49, "direct_absorption_at_589_nm_per_μm": 0, "efficiency_of_an_ideal_solar_cell_0.5_μm_thick_by_direct_absorption_percent": 14.1}, "structure": {"cell": {"a": 8.495, "b": 4.069, "c": 13.265}, "sites": [["La", "2a", 0, 0, 0], ["La", "4c", 0.2378, 0, 0.3121], ["Bi", "2b", 0.5, 0, 0.9776], ["O", "2a", 0, 0, 0.4127], ["O", "2b", 0.5, 0, 0.3862], ["O", "4c", 0.2494, 0, 0.9084], ["Se", "2a", 0, 0, 0.6892], ["Se", "4c", 0.3534, 0, 0.6407]], "relaxed_in": "r²SCAN", "starting_structure": "a calculated one, made by putting other elements into a structure from the Materials Project or the Crystallography Open Database and relaxing it with the learned potential PET-OMat"}, "ground_state": {"method": "r²SCAN", "program": "dft", "energy_above_hull_meV_per_atom": 25, "magnetic_order": "none"}, "notes_on_the_results": {"notes": ["Every transition is moved up by 0.54 eV, which makes the least direct gap 2.27 eV, as in HSE06. That is also its band gap.", "The transition across r²SCAN's least direct gap, at the zone-boundary point k = (0.5, 0, 0), is weak: its Kane energy 2|p|²/m is 0.07 eV, as a mean over polarisations (0.00 along a, 0.22 along b and 0.00 along c). The first transition at that point whose mean Kane energy is 1 eV or more lies 0.15 eV higher.", "Some polarisation reaches 1 per μm at 2.38 eV, and at 3.18 eV all of them do, a spread of 0.80 eV. By axis, it is first reached at 2.38 eV along a, 3.18 eV along b and 2.91 eV along c.", "Up to 9 eV, the mean ε₂, smoothed, has peaks of 12 at 2.8 eV and 9.4 at 6.0 eV.", "The mean index rises by 1.1633 from 656 to 486 nm, for an Abbe number of 1.9, which doesn't count, since the crystal absorbs at or near those wavelengths.", "Sunlight (AM1.5G) offers 9.4 mA/cm² above the band gap of 2.27 eV, of which a film 500 nm thick on a mirror, with no reflection at its front, absorbs 7.8. With only the radiative loss of a perfect absorber with that gap, a film's efficiency would be 14.1%.", "Local fields, which are strong in a molecule or a molecular ion, would lower the index most along its bonds, and can halve the birefringence. If p, d or f levels of Bi form a band edge, spin–orbit coupling mixes them, which can brighten a weak or forbidden transition, though not one that parity forbids, and can shrink the spread between polarisations. r²SCAN misplaces the f levels of La, so the transitions from or to them are unreliable.", "Spin–orbit coupling, which is left out, narrows the least direct gap by 0.18 eV, and may move the onsets by as much. The absorption at 589 nm could then be much stronger. A solar cell's efficiency could be far from this one."]}, "run_times": {"this_property": ["HSE06 single point with band energies (11 atoms, 48 k-points, bands at 1 k-point): 25 s on 16 vCPUs (AMD EPYC).", "r²SCAN single point with independent-particle optics, 2 runs (11 atoms, 96 k-points): 36 s (1 k-point for the optics, 55 empty bands) and 6.7 min (81 empty bands) on 4 vCPUs (AMD EPYC).", "Together these used 36 vCPU-minutes."]}}